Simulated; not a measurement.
{"material": "amorphous SiO₂/largely crystalline HfO₂ with an oxide layer of 75% Nb and 25% Sc", "family": "dipole layers between amorphous silica and largely crystalline hafnia", "design": {"dopant": "Sc", "codopant": "Nb", "share": 75}, "added_cations_1e14_per_cm2": {"Nb": 5.44, "Sc": 1.81}, "method": "Learned potentials made this structure. NEP89 quenched the two films, and PET-MAD relaxed them, and then, with every mass set to 25 u, melted the middle of the stack at 5000 K, held it at 3200 K for 4.5 ps, cooled it to 1400 K in 9 ps and then to 100 K, and relaxed it. r²SCAN at 500 eV (PAW, Γ point, dipole correction) then relaxed it for up to 12 steps, towards 0.12 eV/Å. Atoms tagged 0 stayed where the potentials put them, and those tagged 2 moved as one body. The undoped stacks' and crystalline oxides' values were calculated beforehand in the DFT code, with the same PAW files. A threshold shift is the vacuum step of a blank, which is the same stack with a layer of HfO₂, less this stack's.", "check_against_measurements": "This method missed its check: for six elements, differences between mean shifts were 0.32 V off, where 0.25 was allowed and predicting no change gives 0.44. That supports a large change's direction, and not its size. The other quantities are unchecked. No measured shift was compared for Nb. Measured with Sc alone, in other stacks: −0.05 V for a whole film of its oxide, with fixed charge taken out (Adachi et al., ECS Transactions 11(4), 157, 2007).", "limits": "There is no silicon channel, gate metal or fixed charge, and the layer was put at the interface by hand. The potentials have no explicit long-range electrostatics. PET-MAD's energies favour large dipoles more than r²SCAN's do, so it probably exaggerates differences between layers. The slab's free faces can set its gap. The melt's height is fixed by an assumed volume for each oxide, which the added thickness mostly repeats.", "note": "This is one small glass. Its step scatters from glass to glass by 0.6 to 1.2 V, depending on the layer, so only the mean of many is a prediction. A state's shares are as the DFT code divides it among the atoms, and another division would give other shares.", "zero_of_the_shifts": "The blank only adds HfO₂ to HfO₂, which should shift nothing, yet its vacuum step lies 0.26 ± 0.05 V from that of the stack with no layer, for an unknown cause. So the zero of these shifts is unsure by about that much, and those from the blank were mostly more negative than the measured ones. This layer's mean shift is negative from the blank and positive from the stack with no layer, so the calculation doesn't show which way it moves a threshold.", "threshold_shift_of_all_cells_V": {"mean": -0.205, "standard_error": 0.066, "cells": 126, "mean_from_the_stack_with_no_layer": 0.056}, "r2SCAN": {"vacuum_step_hafnia_less_silica_eV": -1.396, "slab_gap_eV": 3.209, "highest_filled_state_shares": {"Si": 0.0, "O": 0.96, "Hf": 0.04, "Sc": 0.0, "Nb": 0.0}, "lowest_empty_state_shares": {"Si": 0.01, "O": 0.31, "Hf": 0.05, "Sc": 0.0, "Nb": 0.64}, "threshold_shift_V": -0.131, "largest_force_left_eV_per_angstrom": 0.089, "dopants": {"Nb": {"effective_coordination_number": 4.75, "oxygen_bond_angstrom": 1.923, "share_of_its_oxygens_on_Si": 0.19, "share_of_its_oxygens_on_Hf": 0.69}, "Sc": {"effective_coordination_number": 5.22, "oxygen_bond_angstrom": 2.082, "share_of_its_oxygens_on_Si": 0.33, "share_of_its_oxygens_on_Hf": 0.83}}, "Si_O_Si_bridges": 43, "oxygens_on_one_Si": 10, "O_O_bonds": 0}, "structure_from_the_learned_potentials": {"cell_angstrom": [10.5, 10.5, 30.0], "elements": "Si Si O O Si O Si O Si Si O O O O O O Si O O Si O O Si O O O O O Si O O O O Si O O Si Si O O Si O Si Si O O Si Si O O O O O O Si O O O O O O O Si O O Si O Si Si O O Si O O O Hf Hf O Hf Hf O Hf Hf O O O O O O Hf O O O O O O O O O Hf Hf O O O Hf Hf O O O Hf O O O O Hf O Hf O O Hf Hf O Hf Hf Hf Hf O O O O O Hf O Hf O O O O O Hf O O O Hf O O O Sc O O O O Nb O O Nb Nb O O O O Sc O O O Nb Nb Nb O O", "tags": "10101111000111100010000110110000000110011110001110101001110001100001000111221222111212212211122122212112111212222121112212112121112222112121112211111111111111111111111111", "positions_angstrom": [[8.673, 4.562, 13.004], [3.743, 7.962, 6.413], [9.834, 1.578, 13.864], [6.683, 7.696, 8.308], [6.945, 7.04, 12.167], [1.203, 7.76, 9.777], [8.035, 9.685, 11.226], [2.717, 5.624, 9.472], [7.82, 4.75, 7.466], [2.595, 2.684, 7.742], [5.491, 1.182, 6.579], [7.296, 0.463, 15.498], [4.546, 4.154, 10.58], [6.142, 0.159, 18.955], [6.838, 9.805, 10.115], [7.615, 5.301, 8.984], [2.109, 6.927, 8.722], [10.08, 1.79, 8.579], [6.213, 6.8, 10.732], [6.416, 6.373, 9.192], [4.412, 10.348, 8.541], [3.906, 3.559, 8.061], [4.159, 0.345, 7.005], [8.373, 0.65, 11.874], [9.277, 6.515, 16.189], [9.396, 4.462, 7.302], [3.465, 2.434, 12.366], [4.753, 0.514, 11.047], [6.806, 7.455, 6.696], [1.114, 6.364, 7.59], [6.284, 1.548, 9.076], [2.072, 2.208, 9.178], [2.573, 7.153, 5.561], [4.028, 4.717, 9.182], [5.128, 5.672, 8.529], [10.039, 5.08, 13.775], [0.019, 8.849, 9.528], [6.64, 1.864, 7.51], [7.368, 5.939, 6.44], [4.604, 1.169, 16.443], [8.54, 10.331, 16.365], [8.062, 5.875, 12.278], [9.551, 1.762, 12.23], [9.496, 8.738, 6.768], [3.752, 9.564, 6.113], [1.523, 3.654, 7.069], [4.769, 1.406, 12.385], [0.741, 1.334, 9.625], [7.677, 3.956, 14.11], [0.493, 5.216, 5.373], [4.156, 4.975, 13.029], [6.892, 3.44, 7.233], [9.068, 3.314, 12.014], [9.544, 8.254, 8.329], [1.056, 6.641, 5.998], [9.453, 9.088, 10.707], [0.873, 10.231, 9.339], [0.283, 1.555, 11.17], [3.296, 7.754, 7.977], [2.926, 1.389, 6.852], [8.011, 1.134, 7.113], [8.399, 9.456, 17.728], [4.488, 3.706, 12.113], [10.473, 7.84, 5.816], [5.292, 7.533, 6.08], [9.605, 1.288, 7.085], [10.063, 10.273, 6.703], [5.56, 0.238, 9.679], [0.107, 3.94, 6.365], [7.954, 8.522, 6.226], [10.096, 2.412, 5.976], [4.348, 6.426, 13.705], [5.928, 9.201, 20.966], [0.657, 0.433, 18.863], [1.938, 4.034, 22.81], [8.658, 0.533, 24.192], [9.021, 3.062, 18.129], [4.656, 7.539, 22.617], [3.411, 0.535, 24.202], [6.072, 2.285, 23.091], [0.478, 6.031, 20.743], [2.029, 9.437, 19.157], [6.81, 5.767, 19.101], [9.908, 4.037, 22.606], [8.167, 7.271, 19.559], [9.907, 0.536, 22.61], [4.707, 2.288, 24.568], [0.669, 9.315, 20.949], [4.657, 0.539, 22.614], [0.824, 5.785, 23.092], [5.823, 5.86, 20.904], [2.646, 3.695, 19.932], [5.825, 5.727, 17.177], [9.906, 7.536, 22.607], [1.937, 7.537, 22.812], [6.071, 8.934, 16.52], [9.955, 2.288, 24.566], [7.515, 9.286, 24.616], [7.514, 5.781, 24.621], [4.706, 7.586, 16.892], [6.072, 9.285, 23.094], [4.069, 6.492, 15.302], [8.393, 4.702, 18.894], [2.264, 2.286, 24.627], [0.024, 7.962, 16.794], [9.971, 0.68, 20.502], [0.86, 2.02, 20.911], [2.265, 9.286, 24.626], [3.333, 8.174, 18.216], [3.409, 7.535, 24.203], [7.186, 0.535, 22.8], [4.657, 4.043, 22.616], [1.937, 0.535, 22.813], [3.34, 9.228, 20.7], [0.824, 2.285, 23.095], [5.384, 2.253, 20.974], [9.868, 7.726, 20.508], [1.017, 5.999, 17.385], [9.956, 9.282, 24.566], [8.66, 7.532, 24.193], [0.708, 0.58, 15.375], [7.513, 2.283, 24.615], [4.776, 0.447, 20.468], [4.434, 7.572, 20.492], [0.823, 9.284, 23.095], [1.854, 2.169, 18.89], [7.187, 4.035, 22.801], [9.613, 3.72, 16.159], [3.277, 6.077, 19.997], [5.792, 7.686, 18.878], [7.183, 7.533, 22.808], [3.409, 4.035, 24.203], [9.956, 5.783, 24.563], [8.66, 4.033, 24.191], [8.577, 9.531, 20.501], [5.671, 4.013, 18.993], [4.706, 5.786, 24.578], [1.457, 9.447, 16.452], [2.264, 5.786, 24.623], [1.517, 5.295, 19.221], [9.584, 9.442, 15.517], [8.666, 1.75, 19.521], [4.708, 9.288, 24.572], [6.07, 5.783, 23.099], [3.256, 0.71, 19.171], [5.844, 6.935, 13.355], [5.799, 2.715, 12.372], [8.238, 2.459, 15.148], [9.401, 1.219, 16.599], [5.06, 0.437, 13.642], [3.862, 9.075, 15.459], [7.118, 2.969, 16.9], [2.87, 2.873, 15.673], [3.226, 7.489, 13.127], [4.694, 3.534, 15.311], [7.193, 9.184, 19.258], [5.422, 3.815, 17.044], [1.027, 7.178, 15.109], [2.31, 1.509, 14.553], [0.41, 8.112, 18.78], [0.408, 3.624, 18.633], [4.466, 4.093, 20.586], [1.806, 4.315, 15.296], [1.338, 9.743, 13.801], [3.552, 3.33, 17.548], [0.038, 5.236, 15.592], [5.328, 10.413, 15.47], [2.292, 8.416, 14.515], [1.566, 1.861, 16.836], [7.527, 8.553, 12.284]]}, "structure_after_r2SCAN": {"cell_angstrom": [10.5, 10.5, 30.0], "elements": "Si Si O O Si O Si O Si Si O O O O O O Si O O Si O O Si O O O O O Si O O O O Si O O Si Si O O Si O Si Si O O Si Si O O O O O O Si O O O O O O O Si O O Si O Si Si O O Si O O O Hf Hf O Hf Hf O Hf Hf O O O O O O Hf O O O O O O O O O Hf Hf O O O Hf Hf O O O Hf O O O O Hf O Hf O O Hf Hf O Hf Hf Hf Hf O O O O O Hf O Hf O O O O O Hf O O O Hf O O O Sc O O O O Nb O O Nb Nb O O O O Sc O O O Nb Nb Nb O O", "tags": "10101111000111100010000110110000000110011110001110101001110001100001000111221222111212212211122122212112111212222121112212112121112222112121112211111111111111111111111111", "positions_angstrom": [[8.59, 4.457, 12.956], [3.743, 7.962, 6.413], [9.756, 1.486, 13.803], [6.683, 7.696, 8.308], [6.885, 6.991, 12.167], [1.21, 7.758, 9.779], [8.02, 9.616, 11.197], [2.72, 5.623, 9.475], [7.82, 4.75, 7.466], [2.595, 2.684, 7.742], [5.491, 1.182, 6.579], [7.186, 0.274, 15.403], [4.555, 4.093, 10.548], [6.007, -0.043, 18.878], [6.849, 9.761, 10.065], [7.615, 5.301, 8.984], [2.109, 6.927, 8.722], [10.08, 1.79, 8.579], [6.172, 6.786, 10.725], [6.416, 6.373, 9.192], [4.412, 10.348, 8.541], [3.906, 3.559, 8.061], [4.159, 0.345, 7.005], [8.33, 0.589, 11.822], [9.179, 6.346, 16.082], [9.396, 4.462, 7.302], [3.42, 2.345, 12.302], [4.752, 0.421, 11.021], [6.806, 7.455, 6.696], [1.114, 6.364, 7.59], [6.284, 1.548, 9.076], [2.072, 2.208, 9.178], [2.573, 7.153, 5.561], [4.028, 4.717, 9.182], [5.128, 5.672, 8.529], [9.981, 4.94, 13.69], [0.021, 8.835, 9.53], [6.64, 1.864, 7.51], [7.368, 5.939, 6.44], [4.514, 1.003, 16.394], [8.421, 10.144, 16.282], [7.962, 5.792, 12.282], [9.497, 1.699, 12.175], [9.496, 8.738, 6.768], [3.752, 9.564, 6.113], [1.523, 3.654, 7.069], [4.715, 1.308, 12.352], [0.742, 1.325, 9.616], [7.612, 3.828, 14.064], [0.493, 5.216, 5.373], [4.151, 4.863, 12.983], [6.892, 3.44, 7.233], [8.976, 3.232, 11.939], [9.544, 8.254, 8.329], [1.056, 6.641, 5.998], [9.454, 9.032, 10.716], [0.862, 10.222, 9.332], [0.266, 1.525, 11.157], [3.296, 7.754, 7.977], [2.926, 1.389, 6.852], [8.011, 1.134, 7.113], [8.251, 9.291, 17.655], [4.463, 3.604, 12.062], [10.473, 7.84, 5.816], [5.292, 7.533, 6.08], [9.605, 1.288, 7.085], [10.063, 10.273, 6.703], [5.576, 0.213, 9.657], [0.107, 3.94, 6.365], [7.954, 8.522, 6.226], [10.096, 2.412, 5.976], [4.277, 6.321, 13.641], [5.815, 8.995, 20.894], [0.526, 0.225, 18.783], [1.808, 3.836, 22.735], [8.527, 0.335, 24.117], [8.887, 2.88, 18.045], [4.526, 7.341, 22.541], [3.281, 0.337, 24.126], [5.942, 2.087, 23.016], [0.36, 5.835, 20.664], [1.908, 9.237, 19.11], [6.674, 5.577, 19.01], [9.778, 3.839, 22.531], [8.029, 7.078, 19.499], [9.777, 0.338, 22.534], [4.577, 2.09, 24.493], [0.543, 9.111, 20.877], [4.526, 0.341, 22.539], [0.694, 5.587, 23.016], [5.7, 5.659, 20.828], [2.522, 3.5, 19.842], [5.694, 5.54, 17.094], [9.776, 7.338, 22.532], [1.807, 7.339, 22.736], [5.948, 8.752, 16.463], [9.825, 2.09, 24.491], [7.385, 9.088, 24.54], [7.384, 5.583, 24.546], [4.578, 7.414, 16.819], [5.942, 9.087, 23.018], [3.963, 6.338, 15.226], [8.264, 4.532, 18.78], [2.134, 2.088, 24.552], [-0.056, 7.773, 16.697], [9.845, 0.483, 20.419], [0.731, 1.824, 20.832], [2.135, 9.088, 24.551], [3.183, 8.003, 18.115], [3.279, 7.337, 24.128], [7.056, 0.337, 22.725], [4.527, 3.845, 22.541], [1.806, 0.337, 22.738], [3.229, 9.017, 20.632], [0.694, 2.087, 23.02], [5.259, 2.051, 20.885], [9.745, 7.526, 20.429], [0.898, 5.798, 17.302], [9.826, 9.084, 24.491], [8.53, 7.334, 24.118], [0.587, 0.412, 15.285], [7.383, 2.085, 24.54], [4.659, 0.25, 20.382], [4.322, 7.364, 20.436], [0.693, 9.086, 23.02], [1.708, 1.968, 18.821], [7.057, 3.837, 22.726], [9.505, 3.538, 16.078], [3.156, 5.894, 19.897], [5.654, 7.493, 18.799], [7.053, 7.335, 22.733], [3.279, 3.837, 24.127], [9.825, 5.585, 24.488], [8.53, 3.835, 24.116], [8.457, 9.334, 20.414], [5.546, 3.826, 18.906], [4.576, 5.588, 24.503], [1.338, 9.274, 16.334], [2.133, 5.588, 24.547], [1.395, 5.097, 19.144], [9.459, 9.25, 15.438], [8.561, 1.574, 19.443], [4.578, 9.09, 24.497], [5.939, 5.585, 23.024], [3.119, 0.518, 19.124], [5.76, 6.906, 13.332], [5.756, 2.601, 12.342], [8.121, 2.286, 15.066], [9.279, 1.034, 16.519], [4.951, 0.331, 13.608], [3.747, 8.914, 15.366], [7.006, 2.774, 16.822], [2.766, 2.675, 15.588], [3.126, 7.338, 13.039], [4.581, 3.372, 15.228], [7.065, 8.978, 19.183], [5.301, 3.625, 16.958], [0.968, 6.979, 15.036], [2.195, 1.324, 14.459], [0.28, 7.913, 18.7], [0.284, 3.427, 18.545], [4.342, 3.888, 20.506], [1.71, 4.116, 15.227], [1.184, 9.564, 13.697], [3.438, 3.153, 17.457], [-0.06, 5.05, 15.521], [5.218, 10.239, 15.412], [2.171, 8.265, 14.408], [1.462, 1.659, 16.752], [7.503, 8.492, 12.264]]}, "run_times": ["melt and quench of 2 cells with the learned potential PET-MAD, 64 runs (170 atoms): 2,147 to 6,907 s each on 4 vCPUs (AMD EPYC, Intel Xeon).", "r²SCAN relaxation, 126 runs (170 atoms): 148 to 974 s each on 16 vCPUs (AMD EPYC, Intel Xeon).", "HSE06 single point, 4 runs (170 atoms): 543 to 800 s each on 16 vCPUs (AMD EPYC, Intel Xeon)."]}